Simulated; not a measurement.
{"formula": "Nb2SbO7F", "space_group": "Cmmm", "property": "infrared spectrum", "method": {"name": "r²SCAN, from the harmonic vibrations at Γ and the Born charges", "program": "dft", "known_error": "In our tests of r²SCAN on 200 measured infrared and Raman lines of 41 crystals, half of the frequencies were within 1.6% and nine in ten within 7%, soft ones worst, but no intensity was compared with a measurement."}, "notes": ["By symmetry, the optical modes are 4Ag + 4B1g + B2g + 3B3g, seen in Raman spectra alone; 5B1u + 6B2u + 6B3u, seen in infrared spectra alone; and Au, seen in neither.", "Only a few kinds of bond are examined in naming a mode's motion, so it may also stretch others.", "The lines are at their harmonic, transverse frequencies, and a negative one is imaginary. Stability away from Γ wasn't calculated. Intensities are areas, averaged over directions and for a mole of the formula as it's written. A relative one has the largest as 100, and is null where symmetry forbids the line. Brackets give the direction of the field that is absorbed. Only the main shares of the kinetic energy are given.", "The values leave out spin–orbit coupling.", "The remaining notes are on the crystal's structure and ground state.", "The gap in r²SCAN is typically 20 to 30% too narrow, by our tests."], "caution": "Some of these results are doubtful; see the notes after them.", "structure": {"cell": {"a": 6.45, "b": 10.726, "c": 3.817}, "sites": [["Nb", "4i", 0, 0.304, 0], ["Sb", "2a", 0, 0, 0], ["O", "2d", 0, 0, 0.5], ["O", "4j", 0, 0.3207, 0.5], ["O", "8p", 0.1871, 0.1481, 0], ["F", "2b", 0.5, 0, 0]], "relaxed_in": "r²SCAN", "starting_structure": "a calculated one, made by putting other elements into a structure from the Materials Project or the Crystallography Open Database and relaxing it with the learned potential PET-OMat"}, "values": {"infrared_active_lines": 17, "strongest_line_cm-1": null, "as_calculated_for_the_unstable_structure": {"strongest_line_cm-1": null, "its_intensity_km_per_mol": null, "total_intensity_km_per_mol": 20569, "highest_polar_longitudinal_frequency_cm-1": 986, "lines": [{"frequency_cm-1": -176, "symmetry": "B1u (∥ c)", "relative_intensity": 100, "raman_active": false, "kinetic_energy": "Nb 50%, O 37%", "motion": "stretches Nb–O"}, {"frequency_cm-1": -130, "symmetry": "B3g", "relative_intensity": null, "raman_active": true, "kinetic_energy": "Nb 97%", "motion": "stretches Nb–O"}, {"frequency_cm-1": 119, "symmetry": "B3u (∥ a)", "relative_intensity": 1, "raman_active": false, "kinetic_energy": "O 66%"}, {"frequency_cm-1": 144, "symmetry": "B1u (∥ c)", "relative_intensity": 12, "raman_active": false, "kinetic_energy": "Sb 52%, F 25%, O 16%"}, {"frequency_cm-1": 181, "symmetry": "B3u (∥ a)", "relative_intensity": 17, "raman_active": false, "kinetic_energy": "O 81%, Nb 15%"}, {"frequency_cm-1": 212, "symmetry": "B2u (∥ b)", "relative_intensity": 10, "raman_active": false, "kinetic_energy": "O 71%, Sb 17%"}, {"frequency_cm-1": 214, "symmetry": "B1g", "relative_intensity": null, "raman_active": true, "kinetic_energy": "O 96%"}, {"frequency_cm-1": 220, "symmetry": "B2u (∥ b)", "relative_intensity": 2, "raman_active": false, "kinetic_energy": "O 89%"}, {"frequency_cm-1": 223, "symmetry": "B3u (∥ a)", "relative_intensity": 0, "raman_active": false, "kinetic_energy": "Sb 39%, O 35%, F 20%"}, {"frequency_cm-1": 229, "symmetry": "Ag", "relative_intensity": null, "raman_active": true, "kinetic_energy": "O 70%, Nb 30%"}, {"frequency_cm-1": 241, "symmetry": "B1u (∥ c)", "relative_intensity": 12, "raman_active": false, "kinetic_energy": "F 56%, O 35%"}, {"frequency_cm-1": 262, "symmetry": "B3u (∥ a)", "relative_intensity": 3, "raman_active": false, "kinetic_energy": "F 54%, Nb 20%"}, {"frequency_cm-1": 285, "symmetry": "B2g", "relative_intensity": null, "raman_active": true, "kinetic_energy": "O 100%"}, {"frequency_cm-1": 306, "symmetry": "B1g", "relative_intensity": null, "raman_active": true, "kinetic_energy": "Nb 91%"}, {"frequency_cm-1": 307, "symmetry": "B3g", "relative_intensity": null, "raman_active": true, "kinetic_energy": "O 98%"}, {"frequency_cm-1": 309, "symmetry": "Au", "relative_intensity": null, "raman_active": false, "kinetic_energy": "O 100%"}, {"frequency_cm-1": 320, "symmetry": "Ag", "relative_intensity": null, "raman_active": true, "kinetic_energy": "Nb 70%, O 30%"}, {"frequency_cm-1": 347, "symmetry": "B2u (∥ b)", "relative_intensity": 0, "raman_active": false, "kinetic_energy": "Sb 50%, Nb 36%"}, {"frequency_cm-1": 370, "symmetry": "B3g", "relative_intensity": null, "raman_active": true, "kinetic_energy": "O 99%", "motion": "stretches Nb–O"}, {"frequency_cm-1": 415, "symmetry": "B2u (∥ b)", "relative_intensity": 11, "raman_active": false, "kinetic_energy": "F 70%, O 25%"}, {"frequency_cm-1": 449, "symmetry": "B1u (∥ c)", "relative_intensity": 29, "raman_active": false, "kinetic_energy": "O 93%", "motion": "stretches Nb–O"}, {"frequency_cm-1": 477, "symmetry": "B1g", "relative_intensity": null, "raman_active": true, "kinetic_energy": "O 96%", "motion": "stretches Nb–O"}, {"frequency_cm-1": 502, "symmetry": "B3u (∥ a)", "relative_intensity": 10, "raman_active": false, "kinetic_energy": "O 87%", "motion": "stretches Nb–O"}, {"frequency_cm-1": 557, "symmetry": "B3u (∥ a)", "relative_intensity": 23, "raman_active": false, "kinetic_energy": "O 93%", "motion": "stretches Sb–O and Nb–O"}, {"frequency_cm-1": 569, "symmetry": "Ag", "relative_intensity": null, "raman_active": true, "kinetic_energy": "O 100%", "motion": "stretches Nb–O"}, {"frequency_cm-1": 589, "symmetry": "B2u (∥ b)", "relative_intensity": 13, "raman_active": false, "kinetic_energy": "O 80%", "motion": "stretches Nb–O and Sb–O"}, {"frequency_cm-1": 674, "symmetry": "B1g", "relative_intensity": null, "raman_active": true, "kinetic_energy": "O 100%", "motion": "stretches Sb–O and Nb–O"}, {"frequency_cm-1": 765, "symmetry": "B2u (∥ b)", "relative_intensity": 2, "raman_active": false, "kinetic_energy": "O 95%", "motion": "stretches Nb–O"}, {"frequency_cm-1": 827, "symmetry": "Ag", "relative_intensity": null, "raman_active": true, "kinetic_energy": "O 100%", "motion": "stretches Sb–O and Nb–O"}, {"frequency_cm-1": 860, "symmetry": "B1u (∥ c)", "relative_intensity": 11, "raman_active": false, "kinetic_energy": "O 93%", "motion": "stretches Sb–O"}]}}, "ground_state": {"method": "r²SCAN", "program": "dft", "energy_above_hull_meV_per_atom": 0, "magnetic_order": "none"}, "notes_on_the_results": {"notes": ["The mode at 176i cm⁻¹ would give the strongest line if its frequency were real. No line or strength counts as a value, since the structure is unstable.", "The Born charges, as means over directions and each element's atoms, are 7.57 for Nb, 5.47 for Sb, −2.70 for O and −1.71 for F. A line's dipole needn't follow from the mean Born charges, since their principal values run from 4.93 to 10.85 for Nb, from 4.21 to 6.52 for Sb, from −8.66 to −0.95 for O and from −3.39 to −0.82 for F.", "An imaginary frequency means that in r²SCAN the crystal would distort along that vibration. Moving the atoms along the vibration at 176i cm⁻¹ would lower the space group to Cmm2."]}, "run_times": {"this_property": ["r²SCAN DFPT Γ-point phonons, permittivity and Born charges with their ground state (11 atoms, 120 k-points, further k-points of its own for the field's response): 22 s on 16 vCPUs (AMD EPYC)."]}}